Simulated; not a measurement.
{"material": "Sr10Al4Si6O", "space_group": "Immm (71)", "method": "Plane-wave PAW DFT in our DFT code, on a perfect, fully ordered crystal, which may really be disordered, or stable only at another pressure or temperature. The main method, r²SCAN, relaxed it at 0 K within its space group, and searched its primitive cell for a lower electronic or magnetic state. Its Fermi surface is in r²SCAN, PBEsol, LAK (the meta-GGA of Lebeda, Aschebrock and Kümmel), HSE06 and r²SCAN with spin–orbit coupling, all from that structure and any moments, with no further search. Spin–orbit coupling is left out unless it's named. The interpolated bands were cut into sheets at a row of energies, for a thermal mean at 295 K, and Chambers's formula was summed over the electrons' semiclassical orbits on them, without magnetic breakdown. Except in any section on phonons, the scattering isn't calculated. Every state is assumed to have either the same mean free path λ or the same relaxation time, whose size then cancels from the weak-field Hall coefficient. In r²SCAN with spin–orbit coupling the sheets are the program's coarser ones, since the run with the usual ones failed. The Hall tensors for assumed scattering in r²SCAN, PBEsol, LAK, HSE06 and r²SCAN with spin–orbit coupling, at 295 and 0 K, and any bands' parts of them, come instead from further runs, in which our own code summed the weak-field limit of Chambers's formula over the sheets' triangles, with no orbits. Those sheets were cut at the usual accuracy. In LAK that sum took a denser row of energies, since its terms change sharply with energy.", "definitions": "The Hall tensor R is that of E = (R B) × J, and is negative for electrons. Its mean is a third of its trace. The Hall density is 1/|eR|, from that mean, and counts the carriers only for a single round pocket. ρλ is the resistivity times an equal path, and its mean is that of the mean conductivity. The Hall mobility is the size of the mean R over the mean resistivity, so in an anisotropic metal it mixes directions. It's left out where the anisotropy is extreme, or puts it above the mobility for every choice of axes. The ballistic conductance is per area of the named plane. x lies along a, y in the plane of a and b, and z at right angles to both.", "tests": "Our tests, as shares of a Hall tensor's largest component (or of 0.5e-10 m³/C, if that is more), for assumed scattering: in the main method, finer meshes and sheets moved about 4,000 metals' tensors at 0 K by a median 0.3%, about one in 100 by over 10%, and the worst by 56%. Our own sum over the triangles stands in for the orbits where the usual sheets failed, where ρλ differs over tenfold between directions, or where the tensors at 0 and 295 K lie very far apart. In PBEsol, VASP with BoltzTraP2 repeated 131 cells of up to 8 atoms within a median 2.5% for equal paths and 5% for equal times, though a tenth were over about 20% off, and the worst 73%. The finer settings moved the mean transverse magnetoresistance at 100 T nm by a median 0.3% of itself and up to 20%, where it's over 0.001%. HSE06's k-mesh is twice as coarse as the others', and neither it nor the phonons' meshes were tested.", "lab_check": "Our Hall coefficients missed their lab check, which was fixed beforehand for equal paths. In 15 nonmagnetic compounds at room temperature, two of them silicides and none an aluminide, the main method's differed from the measured ones by a median 59%, with one sign wrong, and 5 of 14 elements' signs were wrong too. For equal times the compounds' differed by 57%, with no sign wrong. With the phonons' own scattering they differed by 39%, with no sign wrong, in the 14 that gave a value. Most of the measurements are of films or were read off figures, and three doubtful ones were left out. Other studies of three of our worst misses, which we looked for only afterwards, differ from those used by up to tenfold and lie nearer to ours, so these figures may overstate our errors up to twofold.", "doubts": ["Some of these results are doubtful; see the notes after them."], "with_the_phonons'_scattering": "Its phonons weren't calculated, so its stability is unchecked too.", "Hall_coefficient_at_295_K_for_assumed_scattering_1e-10_m3_C": {"r²SCAN": {"equal_mean_free_paths": {"field along a": 435.0, "field along b": 2.35, "field along c": 10.4, "mean": 149.0}, "equal_relaxation_times": {"field along a": -146.0, "field along b": -43.8, "field along c": -1.93, "mean": -63.9}}, "PBEsol": {"equal_mean_free_paths": {"field along a": 123.0, "field along b": -1.5, "field along c": -11.2, "mean": 36.9}, "equal_relaxation_times": {"field along a": -26.2, "field along b": -37.9, "field along c": -14.0, "mean": -26.0}}, "LAK": {"equal_mean_free_paths": {"field along a": 141.0, "field along b": 2.75, "field along c": 8.52, "mean": 50.7}, "equal_relaxation_times": {"field along a": -403.0, "field along b": -34.2, "field along c": 11.8, "mean": -142.0}}, "HSE06": {"equal_mean_free_paths": {"field along a": -139.0, "field along b": 0.148, "field along c": -0.252, "mean": -46.4}, "equal_relaxation_times": {"field along a": -389.0, "field along b": -30.1, "field along c": -20.3, "mean": -147.0}}, "r²SCAN with spin–orbit coupling": {"equal_mean_free_paths": {"field along a": 437.0, "field along b": 2.31, "field along c": 10.1, "mean": 150.0}, "equal_relaxation_times": {"field along a": -144.0, "field along b": -43.8, "field along c": -1.93, "mean": -63.4}}}, "its_mean_for_equal_paths": {"sign": "The methods disagree on its sign.", "range_across_methods_1e-10_m3_C": 196.0, "as_percent_of_their_mean_size": 230.0, "equal_times_give_the_opposite_sign_in": ["r²SCAN", "PBEsol", "LAK", "r²SCAN with spin–orbit coupling"]}, "from_that_mean": {"HSE06": {"sign": "as of electrons", "Hall_density_1e22_per_cm3": 0.135, "Hall_density_per_atom": 0.0381}}, "by_band_in_r²SCAN_for_equal_paths": {"about": "The bands near the Fermi level, upwards in energy, but for those with next to no part. Two that a screw axis sticks together on a face of the zone count as one.", "bands": [{"percent_of_the_conductivity": 0.0, "part_of_the_mean_Hall_coefficient_1e-10_m3_C": 0.014}, {"percent_of_the_conductivity": 0.0, "part_of_the_mean_Hall_coefficient_1e-10_m3_C": 0.251}, {"percent_of_the_conductivity": 0.1, "part_of_the_mean_Hall_coefficient_1e-10_m3_C": 1.99}, {"percent_of_the_conductivity": 48.4, "part_of_the_mean_Hall_coefficient_1e-10_m3_C": -5.52}, {"percent_of_the_conductivity": 51.3, "part_of_the_mean_Hall_coefficient_1e-10_m3_C": 170.0}, {"percent_of_the_conductivity": 0.3, "part_of_the_mean_Hall_coefficient_1e-10_m3_C": -17.7}]}, "magnetoresistance": {"about": "The rise of the resistivity in a field, in % and to no finer than 0.001, for equal paths. It depends only on the field times the path. A mean is over fields and currents along x, y and z. These values have no lab check.", "transverse_mean": {"r²SCAN": {"100 T nm": 2.1, "1000 T nm": 100.0}, "PBEsol": {"100 T nm": 2.4, "1000 T nm": 110.0}, "LAK": {"100 T nm": 1.7, "1000 T nm": 92.0}, "HSE06": {"100 T nm": 1.5, "1000 T nm": 95.0}, "r²SCAN with spin–orbit coupling": {"100 T nm": 2.0, "1000 T nm": 100.0}}, "longitudinal_mean": {"r²SCAN": {"100 T nm": 1.1, "1000 T nm": 34.0}, "PBEsol": {"100 T nm": 0.71, "1000 T nm": 18.0}, "LAK": {"100 T nm": 1.0, "1000 T nm": 42.0}, "HSE06": {"100 T nm": 1.4, "1000 T nm": 65.0}, "r²SCAN with spin–orbit coupling": {"100 T nm": 1.2, "1000 T nm": 36.0}}, "in_r²SCAN_at_100_T_nm": {"field along x": {"current along x": 0.01, "current along y": 1.7, "current along z": 1.2}, "field along y": {"current along x": 0.041, "current along y": 1.9, "current along z": 5.6}, "field along z": {"current along x": 0.054, "current along y": 4.0, "current along z": 1.3}}}, "Fermi_surface": {"r²SCAN": {"rho_lambda_1e-16_ohm_m2": {"along a": 40.1, "along b": 1550.0, "along c": 1170.0, "mean": 113.0}, "mean_speed_1e5_m_s": 3.8, "ballistic_conductance_1e15_S_m2": {"(001)": 0.0159, "(100)": 0.128, "(010)": 0.0129, "(110)": 0.12, "(101)": 0.123, "(011)": 0.015, "(111)": 0.117}}, "PBEsol": {"rho_lambda_1e-16_ohm_m2": {"along a": 38.7, "along b": 395.0, "along c": 463.0, "mean": 98.2}, "mean_speed_1e5_m_s": 3.16, "ballistic_conductance_1e15_S_m2": {"(001)": 0.027, "(100)": 0.137, "(010)": 0.0265, "(110)": 0.129, "(101)": 0.132, "(011)": 0.0287, "(111)": 0.126}}, "LAK": {"rho_lambda_1e-16_ohm_m2": {"along a": 40.1, "along b": 2980.0, "along c": 2320.0, "mean": 117.0}, "mean_speed_1e5_m_s": 4.01, "ballistic_conductance_1e15_S_m2": {"(001)": 0.0118, "(100)": 0.126, "(010)": 0.0103, "(110)": 0.119, "(101)": 0.122, "(011)": 0.0115, "(111)": 0.115}}, "HSE06": {"rho_lambda_1e-16_ohm_m2": {"along a": 40.1, "along b": 5820.0, "along c": 3220.0, "mean": 118.0}, "mean_speed_1e5_m_s": 4.77, "ballistic_conductance_1e15_S_m2": {"(001)": 0.0104, "(100)": 0.126, "(010)": 0.00831, "(110)": 0.118, "(101)": 0.122, "(011)": 0.00969, "(111)": 0.115}}, "r²SCAN with spin–orbit coupling": {"rho_lambda_1e-16_ohm_m2": {"along a": 40.1, "along b": 1550.0, "along c": 1190.0, "mean": 113.0}, "mean_speed_1e5_m_s": 3.79, "ballistic_conductance_1e15_S_m2": {"(001)": 0.0158, "(100)": 0.128, "(010)": 0.0128, "(110)": 0.12, "(101)": 0.124, "(011)": 0.0149, "(111)": 0.117}}}, "at_0_K": {"Hall_coefficient_1e-10_m3_C": {"r²SCAN": {"equal_mean_free_paths": {"field along a": -159.0, "field along b": 0.466, "field along c": 1.03, "mean": -52.4}, "equal_relaxation_times": {"field along a": -306.0, "field along b": -49.5, "field along c": -7.29, "mean": -121.0}}, "PBEsol": {"equal_mean_free_paths": {"field along a": 1740.0, "field along b": 22.5, "field along c": 48.4, "mean": 603.0}, "equal_relaxation_times": {"field along a": 168.0, "field along b": -51.1, "field along c": -29.9, "mean": 28.9}}, "LAK": {"equal_mean_free_paths": {"field along a": -451.0, "field along b": 1.21, "field along c": 1.97, "mean": -149.0}, "equal_relaxation_times": {"field along a": -520.0, "field along b": -32.0, "field along c": 13.3, "mean": -180.0}}, "HSE06": {"equal_mean_free_paths": {"field along a": -200.0, "field along b": 0.401, "field along c": 0.734, "mean": -66.4}, "equal_relaxation_times": {"field along a": -420.0, "field along b": -28.0, "field along c": -22.7, "mean": -157.0}}, "r²SCAN with spin–orbit coupling": {"equal_mean_free_paths": {"field along a": -155.0, "field along b": 0.455, "field along c": 1.01, "mean": -51.3}, "equal_relaxation_times": {"field along a": -304.0, "field along b": -49.5, "field along c": -7.3, "mean": -120.0}}}, "largest_change_of_a_component_with_finer_meshes_and_sheets_in_r²SCAN": {"equal_mean_free_paths": {"1e-10_m3_C": 3.4, "percent_of_the_largest_component": 2.1}, "equal_relaxation_times": {"1e-10_m3_C": 2.4, "percent_of_the_largest_component": 0.8}}}, "copper_calculated_likewise": {"Hall_coefficient_at_295_K_1e-10_m3_C": {"with_the_phonons'_scattering": {"r²SCAN": -0.399, "PBEsol": -0.389, "RPBE": -0.477}, "equal_mean_free_paths": {"r²SCAN": -0.357, "PBEsol": -0.358, "LAK": -0.35, "HSE06": -0.375}, "equal_relaxation_times": {"r²SCAN": -0.452, "PBEsol": -0.453, "LAK": -0.444, "HSE06": -0.472}}, "transverse_magnetoresistance_at_100_T_nm_percent": {"r²SCAN": 0.027, "PBEsol": 0.027, "LAK": 0.027, "HSE06": 0.028}}, "structure_in_r²SCAN": {"conventional_cell": {"lengths_A": [4.8283, 13.3426, 18.4467], "angles_deg": [90.0, 90.0, 90.0]}, "primitive_vectors_A": [[-2.4141, 6.6713, 9.2233], [2.4141, -6.6713, 9.2233], [2.4141, 6.6713, -9.2233]], "fractional_sites": [["Sr", 0.0, 0.0, 0.0], ["Sr", 0.5, 0.5, 0.0], ["Sr", 0.3136, 0.0, 0.3136], ["Sr", 0.6864, 0.0, 0.6864], ["Sr", 0.3452, 0.8452, 0.5], ["Sr", 0.6548, 0.1548, 0.5], ["Sr", 0.3559, 0.1936, 0.1622], ["Sr", 0.0314, 0.1936, 0.8378], ["Sr", 0.9686, 0.8064, 0.1622], ["Sr", 0.6441, 0.8064, 0.8378], ["Al", 0.772, 0.4293, 0.3426], ["Al", 0.0867, 0.4293, 0.6574], ["Al", 0.9133, 0.5707, 0.3426], ["Al", 0.228, 0.5707, 0.6574], ["Si", 0.1454, 0.6454, 0.5], ["Si", 0.8546, 0.3546, 0.5], ["Si", 0.5476, 0.3687, 0.1789], ["Si", 0.1898, 0.3687, 0.8211], ["Si", 0.8102, 0.6313, 0.1789], ["Si", 0.4524, 0.6313, 0.8211], ["O", 0.5, 0.0, 0.5]]}, "notes_on_the_results": {"doubts": ["In HSE06 the program warned of a possible lower state, with a gap or unpaired spins, though true metals can get that warning too. None was searched for.", "The mean Hall coefficient's sign depends on the scattering: r²SCAN's for equal paths is the opposite of that for equal times, and so may be wrong.", "In r²SCAN its ρλ differs 39-fold between directions, so a polycrystal's Hall coefficient can lie far from this mean.", "In r²SCAN, LAK, HSE06 and r²SCAN with spin–orbit coupling it conducts so poorly in some direction that the Hall components with the current or the Hall voltage along it, and so their mean, may be numerically unsure.", "In r²SCAN and r²SCAN with spin–orbit coupling the Hall tensor's terms change sharply with energy, which our row of energies may not resolve, so at 295 K it may be 10% off or more."]}, "run_times": ["relaxation of the crystal in our DFT code, with no result as it ran out of memory: 732 s on 32 vCPUs (Intel Xeon).", "r²SCAN relaxation of the crystal, with a search for lower electronic states, in our DFT code (21 atoms): 275 s on one H100.", "r²SCAN Fermi sheets at 295 K, with their orbits in a magnetic field, in our DFT code (21 atoms): 381 s on 16 vCPUs (Intel Xeon).", "r²SCAN Fermi sheets at 0 K, with their orbits in a magnetic field, in our DFT code, 2 runs (21 atoms): 194 to 819 s each on 16 vCPUs (AMD EPYC, Intel Xeon).", "PBEsol Fermi sheets at 295 K, with their orbits in a magnetic field, in our DFT code (21 atoms): 217 s on 16 vCPUs (Intel Xeon).", "PBEsol Fermi sheets at 0 K, with their orbits in a magnetic field, in our DFT code (21 atoms): 265 s on 16 vCPUs (Intel Xeon).", "LAK Fermi sheets at 295 K, with their orbits in a magnetic field, in our DFT code (21 atoms): 207 s on 16 vCPUs (AMD EPYC).", "LAK Fermi sheets at 0 K, with their orbits in a magnetic field, in our DFT code (21 atoms): 699 s on 16 vCPUs (Intel Xeon).", "HSE06 Fermi sheets at 295 K, with their orbits in a magnetic field, in our DFT code (21 atoms): 7,294 s on 16 vCPUs (Intel Xeon).", "HSE06 Fermi sheets at 0 K, with their orbits in a magnetic field, in our DFT code (21 atoms): 7,435 s on 16 vCPUs (Intel Xeon).", "r²SCAN with spin–orbit coupling Fermi sheets at 295 K, with their orbits in a magnetic field, in our DFT code, in which at least one calculation stopped for want of memory, 2 runs: 458 to 734 s each on 16 vCPUs (Intel Xeon).", "r²SCAN with spin–orbit coupling Fermi sheets at 295 K, with their orbits in a magnetic field, in our DFT code (21 atoms): 295 s on 32 vCPUs (Intel Xeon).", "r²SCAN with spin–orbit coupling Fermi sheets at 0 K, with their orbits in a magnetic field, in our DFT code, in which at least one calculation stopped for want of memory: 546 s on 16 vCPUs (Intel Xeon).", "r²SCAN with spin–orbit coupling Fermi sheets at 0 K, with their orbits in a magnetic field, in our DFT code (21 atoms): 398 s on 32 vCPUs (AMD EPYC).", "r²SCAN Fermi sheets at 295 K, for the sum over their triangles, in our DFT code (21 atoms): 447 s on 16 vCPUs (AMD EPYC).", "PBEsol Fermi sheets at 295 K, for the sum over their triangles, in our DFT code (21 atoms): 337 s on 16 vCPUs (AMD EPYC).", "LAK Fermi sheets at 295 K, for the sum over their triangles, in our DFT code, 2 runs (21 atoms): 544 to 2,007 s each on 16 vCPUs (AMD EPYC, Intel Xeon).", "HSE06 Fermi sheets at 295 K, for the sum over their triangles, in our DFT code (21 atoms): 10,339 s on 16 vCPUs (AMD EPYC).", "r²SCAN with spin–orbit coupling Fermi sheets at 295 K, for the sum over their triangles, in our DFT code, in which at least one calculation stopped for want of memory: 665 s on 16 vCPUs (Intel Xeon).", "r²SCAN with spin–orbit coupling Fermi sheets at 295 K, for the sum over their triangles, in our DFT code, in which at least one calculation stopped for want of memory: 175 s on 32 vCPUs (AMD EPYC).", "r²SCAN with spin–orbit coupling Fermi sheets at 295 K, for the sum over their triangles, in our DFT code (21 atoms): 831 s on 32 vCPUs (AMD EPYC).", "r²SCAN Fermi sheets at 0 K, for the sum over their triangles, in our DFT code (21 atoms): 806 s on 16 vCPUs (Intel Xeon)."]}